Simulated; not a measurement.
{"formula": "YSc2Mg2", "space_group": "Cmcm", "property": "orbital make-up of the electronic states", "method": {"name": "r²SCAN, with Löwdin's projections of the states", "program": "our DFT code", "known_error": "In our tests on 61 crystals, our DFT code and VASP agreed within 0.05 eV on a centre and 1 point on a share nine times in ten, but another choice of orbitals often changes a share by 10 to 60% of itself, and typically moves a centre by 0.1 eV, or by 0.3 for an early metal's d and 0.7 for a metal's p."}, "notes": ["Our DFT code projects the states on free atoms' orbitals, made orthogonal by Löwdin's method, and our own script averages over energy, so counts and shares are approximate.", "A shell's centre is the mean energy of the middle 80% of its filled states, over all its element's atoms, and its marks are the means around their 10% and 90% points. Its count includes its share of the bonds, so a formally empty shell has one too.", "Energies are from the Fermi level, and states are counted down to −17 eV. A shell may have gaps between its marks, so its centre is a mean and needn't be a level. Weight in a distant band can pull a mark far out, and the centre too.", "Densities of states are of both spins, and are converged to about 5%, except beside narrow peaks and in dips. Those at the Fermi level are averaged over about 0.1 eV, so beside a steep edge they take in its tail.", "The rest of the states lies in shells that aren't named, such as most elements' outer s, or in no orbital, as between the atoms. Most metals' empty p shells aren't projected on, so their neighbours' counts and shares take in part of that weight.", "The d shells of Y and Sc are wide enough to take in part of the neighbours' states, so their weight in the filled states and at the Fermi level can be too high."], "caution": "The crystal's structure or ground state is in some doubt; see the notes after the results.", "values": {"filled_shells": {"Y 4d": {"electrons_per_atom": 2.5, "centre_eV": -1.1, "lower_mark_eV": -2.7, "upper_mark_eV": -0.2}, "Sc 3d": {"electrons_per_atom": 1.9, "centre_eV": -0.85, "lower_mark_eV": -2.3, "upper_mark_eV": -0.2}}, "states_at_the_fermi_level_per_eV_per_atom": 0.98, "mean_states_per_eV_per_atom_in_ranges_from_the_fermi_level": {"−1.5 to 0 eV": 0.91, "−0.3 to 0 eV": 0.94, "0 to 0.3 eV": 0.93, "0 to 1.5 eV": 1.08}, "shares_at_the_fermi_level_percent": {"Sc 3d": 56, "Y 4d": 24, "the rest": 21}, "states_at_the_fermi_level_per_eV_per_atom_of_its_element": {"Y 4d": 1.16, "Sc 3d": 1.37}}, "structure": {"cell": {"a": 3.543, "b": 26.965, "c": 5.315}, "sites": [["Y", "4c", 0, 0.1541, 0.25], ["Sc", "4c", 0, 0.7633, 0.25], ["Sc", "4c", 0, 0.9552, 0.25], ["Mg", "4c", 0, 0.3604, 0.25], ["Mg", "4c", 0, 0.5505, 0.25]], "relaxed_in": "r²SCAN", "starting_structure": "a calculated one from the Alexandria database"}, "ground_state": {"method": "r²SCAN", "program": "our DFT code", "energy_above_hull_meV_per_atom": 34, "magnetic_order": "ferromagnetic", "kind_of_order_is_decided_in_this_method": false}, "notes_on_the_results": {"notes": ["Within 1.5 eV of the Fermi level the density of states, per eV and atom and averaged over about 0.1 eV, is highest (1.94) at the upper end of that range. Within 1.5 eV of the Fermi level it is lowest (0.50) at the lower end of that range.", "The remaining notes are on the crystal's structure and ground state.", "The magnetic order is undecided, since the lowest states are too close to rank with confidence. DFT often gives a metal weak moments that the real one lacks, so this one's may not be real."]}, "run_times": {"this_property": ["Our DFT code, r²SCAN single point with density of states (10 atoms, 700 k-points, 4,693-point k-mesh for the density of states, spin-polarised): 2.6 min on 16 vCPUs (AMD EPYC)."]}}